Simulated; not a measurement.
{"formula": "AgCuI2", "space_group": "Pmn2_1", "property": "effective masses", "method": {"name": "r²SCAN+rVV10 without spin–orbit coupling or phonons, as the bare bands' conductivity masses, averaged over each edge's carriers at 300 K", "program": "The DFT code and BoltzTraP2 26.3.1", "known_error": "In our tests against HSE06 with spin–orbit coupling, r²SCAN's mean masses were 8% off for the electrons of 12 semiconductors and 13% off for the holes of nine, which were mostly too light."}, "notes": ["A carrier's mass is the harmonic mean over directions.", "The distance to the next band is the least at one k-point, among the states within 0.1 eV of the edge.", "Spin–orbit coupling on its heavy atoms can change the masses markedly.", "The remaining notes are on the crystal's structure and ground state.", "r²SCAN binds monovalent Cu in halides too weakly against divalent Cu and the metal, by 0.3 to 0.5 eV for each Cu atom in our tests against measurement. So it makes the real CuCl, CuBr and CuI unstable, and halides with less Cu too stable.", "r²SCAN+rVV10 puts Cu's and Ag's filled d levels too high, so such a compound's gap is typically 1 to 2 eV too narrow, and can close.", "With spin–orbit coupling a gap in r²SCAN+rVV10 is usually too narrow, so it needn't be nearer the real one than the gap without."], "structure": {"cell": {"a": 4.337, "b": 8.924, "c": 6.263}, "sites": [["Ag", "2a", 0, 0.1398, 0], ["Cu", "2a", 0, 0.6148, 0.0111], ["I", "2a", 0, 0.3943, 0.7404], ["I", "2a", 0, 0.861, 0.7908]], "relaxed_in": "r²SCAN+rVV10", "starting_structure": "a calculated one from the Alexandria database"}, "values": {"electron_mass_mₑ": 0.19, "electron_masses_by_direction_mₑ": {"along b": 0.18, "along c": 0.19, "along a": 0.21}, "electron_density_of_states_mass_mₑ": 0.19, "effective_density_of_conduction_states_at_300_K_per_cm3": 2e+18, "conduction_bottom_at": "Γ", "distance_to_the_next_conduction_band_eV": 1.36, "hole_mass_mₑ": 0.98, "hole_masses_by_direction_mₑ": {"along a": 0.65, "along c": 1.0, "along b": 1.8}, "hole_density_of_states_mass_mₑ": 2.0, "effective_density_of_valence_states_at_300_K_per_cm3": 7.2e+19, "valence_top_at": "Γ", "distance_to_the_next_valence_band_eV": 0.0}, "ground_state": {"method": "r²SCAN+rVV10", "program": "dft", "energy_above_hull_meV_per_atom": 30, "magnetic_order": "none"}, "run_times": {"this_property": ["r²SCAN+rVV10 single point with band energies, 2 runs (8 atoms, 36 k-points): 4 s (bands at 1 k-point) and 10 s (bands at 48 k-points) on 4 vCPUs (AMD EPYC).", "r²SCAN+rVV10 single point with band energies, 5 runs (8 atoms, 36 k-points): from 14 s (bands at 159 k-points) to 31 s (bands at 320 k-points) on 16 vCPUs (Intel Xeon), summing to 98 s.", "BoltzTraP2, band interpolation and Boltzmann transport (8 atoms, 4 bands, 693 irreducible k-points): 21 s on 4 vCPUs (AMD EPYC).", "Together these used 28 vCPU-minutes."]}}